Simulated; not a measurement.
{"formula": "Tb2Ti2O7", "space_group": "Fd-3m", "property": "infrared spectrum", "method": {"name": "r²SCAN, from the harmonic vibrations at Γ and the Born charges", "program": "our DFT code", "known_error": "In our tests of r²SCAN on 200 measured infrared and Raman lines of 41 crystals, half of the frequencies were within 1.6% and nine in ten within 7%, soft ones worst, but no intensity was compared with a measurement; none of those tests used our PAW files with 4f in the core."}, "notes": ["By symmetry, the optical modes are A1g + Eg + 4T2g, seen in Raman spectra alone; 7T1u, seen in infrared spectra alone; and 3A2u + 3Eu + 2T1g + 4T2u, seen in neither.", "Only a few kinds of bond are examined in naming a mode's motion, so it may also stretch others.", "The lines are at their harmonic, transverse frequencies. Stability away from Γ wasn't calculated. Intensities are areas, averaged over directions and for a mole of the formula as it's written. A relative one has the largest as 100, and is null where symmetry forbids the line. Only the main shares of the kinetic energy are given.", "The remaining notes are on the crystal's structure and ground state.", "A real form can lie above another if it is made at high pressure or temperature. DFT can also misrank two forms, as r²SCAN puts rutile above anatase, and hcp Co above bcc.", "Tb is calculated as trivalent, with its 4f electrons held in the core, so their moment and levels are left out. Its PAW file is pslibrary's, regenerated with an added f projector that was set by agreement with VASP.", "Tb's filled 4f level can really lie above the anions' bands, and narrow the gap greatly.", "The gap in r²SCAN is usually too narrow, unless a real 4f level lies inside it."], "caution": "Some of these results are doubtful; see the notes after them.", "values": {"infrared_active_lines": 7, "strongest_line_cm-1": 165, "its_intensity_km_per_mol": 4742, "total_intensity_km_per_mol": 19032, "highest_polar_longitudinal_frequency_cm-1": 719, "lines": [{"frequency_cm-1": 16, "symmetry": "T2u", "relative_intensity": null, "raman_active": false, "kinetic_energy": "Tb 80%, Ti 20%"}, {"frequency_cm-1": 49, "symmetry": "T2u", "relative_intensity": null, "raman_active": false, "kinetic_energy": "Ti 80%, Tb 20%"}, {"frequency_cm-1": 56, "symmetry": "T1u", "relative_intensity": 83, "raman_active": false, "kinetic_energy": "Ti 84%"}, {"frequency_cm-1": 70, "symmetry": "Eu", "relative_intensity": null, "raman_active": false, "kinetic_energy": "Tb 96%"}, {"frequency_cm-1": 104, "symmetry": "T1u", "relative_intensity": 92, "raman_active": false, "kinetic_energy": "Tb 70%, O 30%"}, {"frequency_cm-1": 165, "symmetry": "T1u", "relative_intensity": 100, "raman_active": false, "kinetic_energy": "O 58%, Tb 37%"}, {"frequency_cm-1": 185, "symmetry": "Eu", "relative_intensity": null, "raman_active": false, "kinetic_energy": "O 80%, Ti 20%"}, {"frequency_cm-1": 244, "symmetry": "T1u", "relative_intensity": 21, "raman_active": false, "kinetic_energy": "O 92%"}, {"frequency_cm-1": 253, "symmetry": "A2u", "relative_intensity": null, "raman_active": false, "kinetic_energy": "Tb 79%, O 18%"}, {"frequency_cm-1": 271, "symmetry": "T1g", "relative_intensity": null, "raman_active": false, "kinetic_energy": "O 100%"}, {"frequency_cm-1": 293, "symmetry": "T2u", "relative_intensity": null, "raman_active": false, "kinetic_energy": "O 100%"}, {"frequency_cm-1": 313, "symmetry": "T2g", "relative_intensity": null, "raman_active": true, "kinetic_energy": "O 100%"}, {"frequency_cm-1": 331, "symmetry": "Eg", "relative_intensity": null, "raman_active": true, "kinetic_energy": "O 100%"}, {"frequency_cm-1": 359, "symmetry": "A2u", "relative_intensity": null, "raman_active": false, "kinetic_energy": "O 54%, Ti 26%, Tb 20%"}, {"frequency_cm-1": 361, "symmetry": "T1u", "relative_intensity": 89, "raman_active": false, "kinetic_energy": "Ti 63%, O 36%", "motion": "stretches Ti–O"}, {"frequency_cm-1": 416, "symmetry": "A2u", "relative_intensity": null, "raman_active": false, "kinetic_energy": "Ti 70%, O 29%"}, {"frequency_cm-1": 440, "symmetry": "T1u", "relative_intensity": 9, "raman_active": false, "kinetic_energy": "O 90%"}, {"frequency_cm-1": 452, "symmetry": "T2g", "relative_intensity": null, "raman_active": true, "kinetic_energy": "O 100%"}, {"frequency_cm-1": 473, "symmetry": "Eu", "relative_intensity": null, "raman_active": false, "kinetic_energy": "Ti 76%, O 19%", "motion": "stretches Ti–O"}, {"frequency_cm-1": 510, "symmetry": "A1g", "relative_intensity": null, "raman_active": true, "kinetic_energy": "O 100%"}, {"frequency_cm-1": 535, "symmetry": "T1u", "relative_intensity": 7, "raman_active": false, "kinetic_energy": "O 71%, Ti 27%", "motion": "stretches Ti–O"}, {"frequency_cm-1": 540, "symmetry": "T1g", "relative_intensity": null, "raman_active": false, "kinetic_energy": "O 100%", "motion": "stretches Ti–O"}, {"frequency_cm-1": 577, "symmetry": "T2u", "relative_intensity": null, "raman_active": false, "kinetic_energy": "O 100%", "motion": "stretches Ti–O"}, {"frequency_cm-1": 589, "symmetry": "T2g", "relative_intensity": null, "raman_active": true, "kinetic_energy": "O 100%"}, {"frequency_cm-1": 780, "symmetry": "T2g", "relative_intensity": null, "raman_active": true, "kinetic_energy": "O 100%", "motion": "stretches Ti–O"}]}, "structure": {"origin_choice": 2, "cell": {"a": 10.119}, "sites": [["Tb", "16c", 0, 0, 0], ["Ti", "16d", 0.5, 0.5, 0.5], ["O", "8a", 0.125, 0.125, 0.125], ["O", "48f", 0.4208, 0.125, 0.125]], "relaxed_in": "r²SCAN", "starting_structure": "a calculated one from the Materials Project"}, "ground_state": {"method": "r²SCAN", "program": "our DFT code", "energy_above_hull_meV_per_atom": 16, "magnetic_order_without_4f_moments": "none"}, "notes_on_the_results": {"notes": ["The second strongest line, at 104 cm⁻¹, is 92% as strong as the strongest, so a small error could make them change places.", "The Born charges, as means over directions and each element's atoms, are 4.00 for Tb, 6.49 for Ti and −3.00 for O. A line's dipole needn't follow from the mean Born charges, since their principal values run from −4.81 to −1.86 for O. A flat surface's strongest phonon polariton, at which the permittivity is −1, lies at 670 cm⁻¹.", "The lowest vibration at Γ, at 16 cm⁻¹, is too near zero to tell whether the crystal would distort.", "The remaining notes are on the crystal's structure and ground state.", "The crystal lies 16 meV per atom above another structure of this formula, one from the Materials Project in space group P2_1."]}, "run_times": {"this_property": ["Our DFT code, r²SCAN DFPT Γ-point phonons, permittivity and Born charges with their ground state (22 atoms, 4×4×4 k-mesh, 6×6×6 k-mesh for the field's response in a reduced basis): 5.5 min on 16 vCPUs (AMD EPYC)."]}}